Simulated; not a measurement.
{"formula": "AuOF", "space_group": "R-3", "property": "Seebeck coefficient against doping and temperature", "of": {"carriers": "holes"}, "method": {"name": "Boltzmann equation at a constant relaxation time, on HSE06's bands with spin–orbit coupling, as our own script fitted them to its levels and r²SCAN's", "program": "The DFT code and BoltzTraP2 26.3.1", "known_error": "In our only tests with gaps over 1 eV in r²SCAN, on three oxides and TiCoSb, whose gaps reach 2.2 eV, it fell short of all 14 measured coefficients, typically by a third."}, "notes": ["BoltzTraP2 interpolated the bands from 74 k-points that symmetry leaves distinct, and misses further points near the edges by about 1 meV.", "Each mass is that of one parabolic band with as many holes and the same conductivity or Seebeck coefficient.", "The values without an axis are for grains of all orientations side by side.", "While one sign of carrier conducts, the coefficient depends on how the relaxation time changes with energy, and not on its length. The second set of values has scattering in proportion to the density of states, which in doped crystals missed measurements by more, nearly always falling short, and sometimes had the wrong sign.", "Doping only moves the Fermi level in the static crystal's bands, which is crude at 10²¹ per cm³. Phonon drag and polarons are left out, and whether the crystal can be so doped or so heated isn't calculated.", "The remaining notes are on the crystal's structure and ground state.", "In our tests on compounds of Rh, Ir, Pd, Pt or Au with oxygen or a halogen, the gap in r²SCAN was typically 30 to 50% narrower than HSE06's, which may itself be too wide."], "caution": "Some of these results are doubtful; see the notes after them.", "structure": {"cell": {"a": 13.35, "c": 6.239}, "sites": [["Au", "18f", 0.0537, 0.4658, 0.1795], ["O", "18f", 0.0054, 0.5837, 0.1201], ["F", "18f", 0.0725, 0.2136, 0.7899]], "relaxed_in": "r²SCAN", "starting_structure": "a guess, made by putting other elements into another crystal's structure, and relaxing or resizing it with learned potentials"}, "values": {"net_doping_per_cm3": [1e+18, 1e+19, 1e+20, 1e+21], "seebeck_coefficient_microvolt_per_K": {"300 K": [728, 530, 332, 141], "600 K": [786, 587, 389, 190], "900 K": [814, 616, 417, 218]}, "seebeck_coefficient_with_scattering_by_density_of_states_microvolt_per_K": {"300 K": [673, 475, 278, 97], "600 K": [762, 563, 365, 173], "900 K": [802, 604, 406, 209]}, "seebeck_coefficient_by_axis_microvolt_per_K": {"a": {"300 K": [725, 527, 329, 134], "600 K": [774, 575, 377, 176], "900 K": [805, 607, 408, 209]}, "c": {"300 K": [732, 534, 337, 153], "600 K": [801, 602, 404, 207], "900 K": [824, 626, 427, 227]}}, "conductivity_over_relaxation_time_1e18_per_ohm_m_s": {"300 K": [0.0036, 0.036, 0.35, 2.9], "600 K": [0.002, 0.02, 0.2, 1.8], "900 K": [0.0014, 0.014, 0.14, 1.3]}, "conductivity_over_relaxation_time_by_axis_1e18_per_ohm_m_s": {"a": {"300 K": [0.0032, 0.032, 0.32, 2.6], "600 K": [0.0017, 0.017, 0.17, 1.4], "900 K": [0.0011, 0.011, 0.11, 0.99]}, "c": {"300 K": [0.0043, 0.043, 0.42, 3.4], "600 K": [0.0026, 0.026, 0.26, 2.4], "900 K": [0.0019, 0.019, 0.19, 1.8]}}, "fermi_level_below_the_valence_band_top_eV": {"300 K": [-0.17, -0.11, -0.05, 0.02], "600 K": [-0.39, -0.27, -0.15, -0.02], "900 K": [-0.63, -0.45, -0.27, -0.08]}, "conductivity_mass_in_electron_masses": {"300 K": [7.9, 7.9, 8.1, 9.9], "600 K": [14, 14, 14, 16], "900 K": [20, 20, 21, 22]}, "seebeck_mass_in_electron_masses": {"300 K": [6.2, 6.2, 6.1, 5.6], "600 K": [4.8, 4.8, 4.8, 4.4], "900 K": [4.0, 4.0, 4.0, 3.7]}, "highest_power_factor_over_relaxation_time_1e10_W_per_m_K2_s": {"300 K": 6.2, "600 K": 6.3, "900 K": 6.0}, "doping_at_that_power_factor_per_cm3": {"300 K": 6e+20, "600 K": 9e+20, "900 K": 1e+21}, "seebeck_coefficient_at_that_power_factor_microvolt_per_K": {"300 K": 188, "600 K": 197, "900 K": 218}, "gap_of_these_bands_eV": 3.24}, "ground_state": {"method": "r²SCAN", "program": "dft", "energy_above_hull_meV_per_atom": 0, "magnetic_order": "none"}, "notes_on_the_results": {"notes": ["The holes are so heavy that they may hop rather than move in bands, which the calculation assumes.", "The bands are r²SCAN's, corrected by a fit to HSE06's own levels at 36 k-points. Near the edges the fit misses a point that is left out of it by about 3 meV, on average.", "The bands have a gap of 3.24 eV, against a gap of 1.88 eV in r²SCAN with spin–orbit coupling.", "Within 0.3 eV of their top, the valence bands have maxima at a point near k = (0, 0, 0.29) (2 valleys), at Γ (one valley, 0.08 eV lower) and at a point near k = (0.99, 0.01, 0.31) (2 valleys, 0.23 eV lower). Here k is in the reciprocal axes of the conventional cell. Valleys with a barrier of under 15 meV between them count as one.", "The highest power factor is sought among the dopings of 10¹⁷ to 10²¹ per cm³ that give the coefficient the carriers' own sign, and leave the Fermi level within 0.5 eV of the gap. At 900 K it is still rising at one of those limits."]}, "run_times": {"this_property": ["r²SCAN+SOC single point with band energies, 4 runs (18 atoms, 32 k-points): from 21 s (bands at 6 k-points) to 48 s (bands at 47 k-points) on 16 vCPUs, summing to 2.0 min.", "Gaussian-process model of a hybrid's correction to the bands, 3 runs: 1 to 2 s each on 4 vCPUs (Intel Xeon), summing to 4 s.", "HSE06+SOC single point with band energies, 5 runs (18 atoms, 3×3×3 k-mesh, bands at 6 k-points, light settings): 3.1 to 3.7 min each on 32 vCPUs (Intel Xeon), summing to 16 min.", "BoltzTraP2, band interpolation and Boltzmann transport (18 atoms, 16 bands, 74 irreducible k-points): 5 s on 4 vCPUs (Intel Xeon).", "BoltzTraP2, band interpolation and search for valleys (18 atoms, 16 bands, 74 irreducible k-points): 2 s on 4 vCPUs (Intel Xeon).", "Together these used 9.3 vCPU-hours."]}}